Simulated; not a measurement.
{"material": "amorphous SiO₂/largely crystalline HfO₂ with an oxide layer of 50% Ce and 50% Mg", "family": "dipole layers between amorphous silica and largely crystalline hafnia", "design": {"dopant": "Ce", "codopant": "Mg", "share": 50}, "added_cations_1e14_per_cm2": {"Ce": 3.63, "Mg": 3.63}, "method": "Learned potentials made this structure. NEP89 quenched the two films, and PET-MAD relaxed them, and then, with every mass set to 25 u, melted the middle of the stack at 5000 K, held it at 3200 K for 4.5 ps, cooled it to 1400 K in 9 ps and then to 100 K, and relaxed it. r²SCAN at 500 eV (PAW, Γ point, dipole correction) then relaxed it for up to 12 steps, towards 0.12 eV/Å. Atoms tagged 0 stayed where the potentials put them, and those tagged 2 moved as one body. The undoped stacks' and crystalline oxides' values were calculated beforehand in the DFT code, with the same PAW files. A threshold shift is the vacuum step of a blank, which is the same stack with a layer of HfO₂, less this stack's.", "check_against_measurements": "This method missed its check: for six elements, differences between mean shifts were 0.32 V off, where 0.25 was allowed and predicting no change gives 0.44. That supports a large change's direction, and not its size. The other quantities are unchecked. No measured shift was compared for Ce.", "limits": "There is no silicon channel, gate metal or fixed charge, and the layer was put at the interface by hand. The potentials have no explicit long-range electrostatics. PET-MAD's energies favour large dipoles more than r²SCAN's do, so it probably exaggerates differences between layers. The slab's free faces can set its gap. The melt's height is fixed by an assumed volume for each oxide, which the added thickness mostly repeats.", "note": "This is one small glass. Its step scatters from glass to glass by 0.6 to 1.2 V, depending on the layer, so only the mean of many is a prediction. A state's shares are as the DFT code divides it among the atoms, and another division would give other shares.", "zero_of_the_shifts": "The blank only adds HfO₂ to HfO₂, which should shift nothing, yet its vacuum step lies 0.26 ± 0.05 V from that of the stack with no layer, for an unknown cause. So the zero of these shifts is unsure by about that much, and those from the blank were mostly more negative than the measured ones.", "threshold_shift_of_all_cells_V": {"mean": -0.422, "standard_error": 0.064, "cells": 125, "mean_from_the_stack_with_no_layer": -0.147}, "r2SCAN": {"vacuum_step_hafnia_less_silica_eV": -0.726, "slab_gap_eV": 1.351, "highest_filled_state_shares": {"O": 0.92, "Si": 0.01, "Hf": 0.02, "Ce": 0.05, "Mg": 0.01}, "lowest_empty_state_shares": {"O": 0.03, "Si": 0.0, "Hf": 0.0, "Ce": 0.97, "Mg": 0.0}, "threshold_shift_V": -1.135, "largest_force_left_eV_per_angstrom": 0.119, "dopants": {"Ce": {"effective_coordination_number": 4.98, "oxygen_bond_angstrom": 2.226, "share_of_its_oxygens_on_Si": 0.44, "share_of_its_oxygens_on_Hf": 0.44}, "Mg": {"effective_coordination_number": 4.59, "oxygen_bond_angstrom": 2.025, "share_of_its_oxygens_on_Si": 0.39, "share_of_its_oxygens_on_Hf": 0.67}}, "Si_O_Si_bridges": 40, "oxygens_on_one_Si": 16, "O_O_bonds": 0}, "structure_from_the_learned_potentials": {"cell_angstrom": [10.5, 10.5, 29.0], "elements": "O O O O Si O Si O O O O O Si O O Si Si Si O Si Si O O O Si O Si O O Si O O O Si O O O O O Si Si O O Si O O O O O Si Si O O O O O O Si Si O Si O O O Si Si O O Si O O Si O Hf Hf O O O O O O O O O O O O Hf O O Hf Hf O O O Hf Hf O O Hf O Hf Hf O Hf Hf Hf Hf O O Hf O Hf O O O O O O O O O O Hf O O O O Hf Hf Hf Hf O O O O Hf O Hf O O Hf O O O Ce Mg O O Ce O O Mg O O O Mg O Mg O O Ce Ce O", "tags": "01001111001000010100011011110001001000001110110010001011111100011010110121211222221112211222122211121112112111222212111121112122211212222221211111111111111111111111", "positions_angstrom": [[7.958, 3.794, 7.843], [6.215, 8.518, 10.238], [5.118, 6.359, 5.543], [9.864, 5.05, 6.292], [3.002, 9.44, 9.888], [3.194, 3.836, 9.561], [6.442, 5.268, 13.043], [8.124, 7.997, 12.244], [9.252, 0.925, 7.995], [0.346, 1.408, 5.862], [7.805, 4.798, 12.318], [6.62, 9.999, 7.857], [1.799, 3.466, 8.806], [5.679, 4.941, 7.632], [5.818, 0.955, 5.684], [10.179, 3.459, 14.126], [1.825, 1.175, 6.539], [6.954, 7.42, 11.177], [1.164, 7.209, 6.75], [4.845, 2.131, 6.235], [5.746, 4.946, 5.999], [6.743, 3.62, 9.897], [3.191, 2.78, 11.989], [1.703, 10.051, 6.545], [2.431, 3.891, 11.057], [3.46, 8.532, 11.157], [9.809, 7.978, 12.255], [10.499, 7.291, 13.504], [5.318, 7.782, 7.873], [0.31, 5.913, 7.324], [3.46, 8.271, 6.198], [6.91, 5.827, 14.488], [8.858, 8.914, 9.024], [5.643, 9.071, 8.806], [2.045, 0.065, 10.56], [2.117, 8.838, 8.624], [7.311, 4.863, 5.535], [4.976, 3.59, 5.483], [1.847, 2.175, 7.827], [2.095, 8.552, 7.025], [9.208, 7.424, 9.541], [0.706, 1.242, 12.619], [7.457, 0.451, 10.116], [9.296, 1.217, 6.365], [7.041, 6.036, 17.718], [5.336, 4.083, 13.053], [4.357, 10.012, 9.124], [9.771, 6.56, 8.35], [7.889, 6.606, 10.08], [6.4, 3.652, 8.316], [5.002, 7.804, 6.273], [8.697, 2.614, 5.789], [3.081, 7.304, 13.518], [8.28, 0.032, 5.816], [10.056, 0.56, 10.246], [4.15, 1.864, 14.089], [5.166, 8.907, 13.374], [8.834, 0.057, 9.312], [7.1, 1.084, 11.603], [2.689, 9.92, 13.29], [6.719, 10.214, 6.22], [3.318, 1.574, 5.961], [5.481, 2.404, 7.745], [0.983, 3.299, 10.244], [0.66, 0.214, 11.366], [8.514, 4.124, 6.347], [2.219, 5.253, 11.759], [6.064, 8.851, 5.595], [4.65, 2.632, 12.76], [10.231, 7.353, 10.798], [1.253, 4.799, 8.057], [3.638, 8.68, 12.824], [6.224, 2.554, 21.693], [0.1, 6.02, 19.184], [7.689, 2.552, 23.086], [10.147, 2.564, 17.317], [10.203, 4.262, 19.902], [0.971, 6.055, 21.696], [0.971, 9.559, 21.693], [0.974, 2.558, 21.703], [8.947, 9.568, 21.496], [3.735, 7.808, 23.452], [7.356, 9.337, 18.654], [6.94, 0.601, 16.208], [7.347, 3.757, 16.595], [6.541, 4.3, 23.515], [3.698, 9.569, 21.497], [8.369, 2.091, 16.429], [10.275, 4.016, 12.636], [3.733, 4.306, 23.463], [5.111, 7.803, 21.987], [7.694, 6.052, 23.085], [4.59, 4.758, 15.912], [1.296, 7.807, 23.505], [8.949, 2.556, 21.504], [5.105, 0.805, 21.985], [2.243, 1.212, 14.088], [5.635, 1.732, 11.805], [2.33, 7.92, 19.479], [10.355, 0.808, 21.988], [5.806, 8.056, 16.04], [5.583, 4.454, 17.484], [3.476, 9.542, 19.429], [6.546, 7.803, 23.511], [3.438, 6.27, 19.44], [6.078, 7.846, 18.007], [7.694, 9.556, 23.082], [3.59, 2.402, 19.168], [7.913, 1.568, 18.482], [4.918, 0.797, 19.856], [2.443, 6.055, 23.082], [6.221, 9.554, 21.697], [2.442, 2.556, 23.09], [8.981, 4.307, 23.459], [9.962, 5.594, 17.42], [1.289, 0.805, 23.514], [1.862, 5.439, 18.456], [4.494, 4.337, 19.513], [10.278, 9.904, 17.573], [10.204, 0.803, 19.901], [8.98, 0.804, 23.46], [10.044, 7.875, 19.803], [2.283, 2.934, 17.707], [6.187, 0.612, 18.101], [6.538, 0.805, 23.511], [2.44, 0.662, 18.988], [3.731, 0.808, 23.459], [1.293, 4.309, 23.517], [10.358, 7.808, 21.983], [9.292, 9.668, 19.25], [8.274, 5.792, 16.03], [10.357, 4.304, 21.991], [2.074, 8.032, 16.258], [8.948, 6.058, 21.499], [8.985, 7.809, 23.452], [3.701, 6.052, 21.499], [2.442, 9.559, 23.08], [3.698, 2.56, 21.505], [5.106, 4.301, 21.99], [4.977, 7.786, 19.861], [6.222, 6.051, 21.7], [1.019, 4.204, 16.665], [1.536, 0.403, 15.71], [8.657, 7.698, 15.879], [7.413, 0.074, 12.828], [8.817, 3.916, 10.834], [9.256, 0.76, 13.263], [4.512, 6.419, 17.792], [5.123, 2.401, 17.835], [0.258, 8.868, 15.629], [1.899, 5.443, 15.348], [5.955, 6.495, 12.034], [1.495, 5.994, 13.334], [1.125, 2.978, 14.778], [10.352, 9.511, 12.159], [8.365, 2.108, 11.809], [9.379, 2.523, 19.446], [9.19, 9.95, 14.711], [1.079, 1.07, 17.551], [9.096, 2.271, 14.497], [9.77, 4.609, 15.217], [3.64, 6.722, 15.608], [7.014, 9.137, 14.58], [4.783, 9.553, 17.904]]}, "structure_after_r2SCAN": {"cell_angstrom": [10.5, 10.5, 29.0], "elements": "O O O O Si O Si O O O O O Si O O Si Si Si O Si Si O O O Si O Si O O Si O O O Si O O O O O Si Si O O Si O O O O O Si Si O O O O O O Si Si O Si O O O Si Si O O Si O O Si O Hf Hf O O O O O O O O O O O O Hf O O Hf Hf O O O Hf Hf O O Hf O Hf Hf O Hf Hf Hf Hf O O Hf O Hf O O O O O O O O O O Hf O O O O Hf Hf Hf Hf O O O O Hf O Hf O O Hf O O O Ce Mg O O Ce O O Mg O O O Mg O Mg O O Ce Ce O", "tags": "01001111001000010100011011110001001000001110110010001011111100011010110121211222221112211222122211121112112111222212111121112122211212222221211111111111111111111111", "positions_angstrom": [[7.958, 3.794, 7.843], [6.207, 8.573, 10.237], [5.118, 6.359, 5.543], [9.864, 5.05, 6.292], [2.973, 9.494, 9.851], [3.168, 3.826, 9.604], [6.322, 5.302, 12.948], [8.06, 8.017, 12.183], [9.252, 0.925, 7.995], [0.346, 1.408, 5.862], [7.731, 4.863, 12.304], [6.62, 9.999, 7.857], [1.799, 3.466, 8.806], [5.679, 4.941, 7.632], [5.818, 0.955, 5.684], [10.027, 3.528, 14.031], [1.825, 1.175, 6.539], [6.902, 7.426, 11.129], [1.164, 7.209, 6.75], [4.845, 2.131, 6.235], [5.746, 4.946, 5.999], [6.695, 3.639, 9.893], [3.056, 2.744, 12.019], [1.703, 10.051, 6.545], [2.343, 3.874, 11.067], [3.388, 8.57, 11.099], [9.736, 7.973, 12.226], [10.34, 7.271, 13.503], [5.318, 7.782, 7.873], [0.31, 5.913, 7.324], [3.46, 8.271, 6.198], [6.688, 5.924, 14.386], [8.858, 8.914, 9.024], [5.643, 9.071, 8.806], [1.985, 0.13, 10.466], [2.117, 8.838, 8.624], [7.311, 4.863, 5.535], [4.976, 3.59, 5.483], [1.847, 2.175, 7.827], [2.095, 8.552, 7.025], [9.166, 7.414, 9.524], [0.598, 1.275, 12.558], [7.382, 0.517, 10.019], [9.296, 1.217, 6.365], [6.832, 6.149, 17.557], [5.243, 4.096, 12.92], [4.357, 10.012, 9.124], [9.771, 6.56, 8.35], [7.816, 6.614, 10.008], [6.4, 3.652, 8.316], [5.002, 7.804, 6.273], [8.697, 2.614, 5.789], [2.818, 7.458, 13.405], [8.28, 0.032, 5.816], [9.949, 0.548, 10.295], [4.1, 1.918, 14.092], [5.037, 8.886, 13.291], [8.781, 0.062, 9.296], [6.981, 1.127, 11.502], [2.639, 10.083, 13.152], [6.719, 10.214, 6.22], [3.318, 1.574, 5.961], [5.481, 2.404, 7.745], [0.938, 3.293, 10.211], [0.629, 0.21, 11.34], [8.514, 4.124, 6.347], [2.154, 5.24, 11.766], [6.064, 8.851, 5.595], [4.562, 2.633, 12.724], [10.151, 7.272, 10.802], [1.253, 4.799, 8.057], [3.513, 8.779, 12.739], [5.883, 2.737, 21.444], [-0.112, 6.24, 19.003], [7.348, 2.735, 22.836], [9.89, 2.722, 17.158], [9.88, 4.477, 19.649], [0.63, 6.238, 21.447], [0.63, 9.742, 21.443], [0.633, 2.74, 21.453], [8.606, 9.75, 21.246], [3.394, 7.991, 23.202], [7.067, 9.463, 18.435], [6.734, 0.679, 15.984], [7.154, 3.866, 16.428], [6.2, 4.483, 23.266], [3.357, 9.752, 21.247], [8.141, 2.185, 16.269], [10.181, 4.045, 12.525], [3.392, 4.489, 23.213], [4.77, 7.986, 21.737], [7.353, 6.234, 22.835], [4.428, 4.853, 15.701], [0.955, 7.99, 23.255], [8.608, 2.738, 21.254], [4.764, 0.988, 21.736], [2.151, 1.34, 14.008], [5.497, 1.734, 11.723], [2.011, 8.008, 19.231], [10.014, 0.99, 21.738], [5.594, 8.153, 15.906], [5.368, 4.556, 17.291], [3.161, 9.653, 19.176], [6.206, 7.985, 23.262], [3.178, 6.381, 19.203], [5.838, 7.947, 17.855], [7.353, 9.739, 22.832], [3.337, 2.529, 18.959], [7.652, 1.633, 18.278], [4.627, 0.927, 19.608], [2.102, 6.238, 22.832], [5.88, 9.737, 21.447], [2.101, 2.739, 22.841], [8.64, 4.489, 23.209], [9.789, 5.856, 17.208], [0.948, 0.987, 23.265], [1.62, 5.502, 18.293], [4.247, 4.467, 19.325], [10.0, 10.057, 17.355], [9.926, 0.994, 19.66], [8.64, 0.987, 23.211], [9.722, 8.072, 19.556], [2.053, 3.051, 17.5], [5.89, 0.711, 17.852], [6.197, 0.988, 23.261], [2.166, 0.795, 18.778], [3.39, 0.99, 23.209], [0.952, 4.491, 23.267], [10.018, 7.99, 21.734], [8.984, 9.878, 19.022], [8.084, 5.894, 15.904], [10.016, 4.487, 21.741], [1.964, 8.155, 16.177], [8.607, 6.24, 21.25], [8.644, 7.991, 23.203], [3.36, 6.235, 21.25], [2.101, 9.742, 22.831], [3.357, 2.742, 21.255], [4.765, 4.484, 21.741], [4.654, 7.946, 19.628], [5.881, 6.233, 21.45], [0.821, 4.372, 16.531], [1.373, 0.481, 15.562], [8.389, 7.815, 15.683], [7.305, 0.082, 12.68], [8.754, 3.976, 10.797], [9.129, 0.844, 13.131], [4.303, 6.497, 17.588], [4.88, 2.528, 17.62], [0.145, 8.951, 15.504], [1.753, 5.564, 15.242], [5.851, 6.504, 11.911], [1.36, 6.029, 13.281], [0.978, 3.078, 14.669], [10.419, 9.442, 12.113], [8.214, 2.174, 11.748], [9.094, 2.711, 19.217], [9.073, 10.013, 14.546], [0.812, 1.222, 17.369], [8.947, 2.341, 14.372], [9.583, 4.712, 15.058], [3.54, 6.865, 15.423], [6.914, 9.202, 14.491], [4.508, 9.663, 17.676]]}, "run_times": ["melt and quench of 2 cells with the learned potential PET-MAD, 64 runs (164 atoms): 2,116 to 5,305 s each on 4 vCPUs (AMD EPYC, Intel Xeon).", "r²SCAN relaxation, 128 runs (164 atoms): 418 to 20,547 s each on 16 vCPUs (AMD EPYC, Intel Xeon).", "HSE06 single point, 4 runs (164 atoms): 503 to 865 s each on 16 vCPUs (AMD EPYC, Intel Xeon)."]}